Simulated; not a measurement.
{"material": "amorphous Hf₇₃Y₂₇ oxide", "nominal_atomic_percent": {"Hf": 25.48, "O": 65.1, "Y": 9.42}, "how_its_cells_were_made": "The learned potential PET-MAD-S 1.6 cooled 6 melts of about 102 atoms (starting temperature 4400 to 4500 K) at 96 to 300 K/ps, with its pressure corrected to DFT's, to 45% of their starting temperature, and then to 300 K in a few ps. VASP, in r²SCAN+rVV10 without spin, then relaxed each glass's atoms and volume at 0 K. Springs kept the hot anions from pairing. So fast a quench leaves more disorder than a real glass has, and the composition may really crystallise or unmix.", "cells": 6, "density": {"method": "The volume that VASP's r²SCAN+rVV10 gave after the learned potential's quench.", "known_error": "It was 4% from the measured density (root mean square) in 45 oxide glasses and dense films.", "g_per_cm3": 8.24}, "thermal_conductivity": {"method": "Calculated by the harmonic theory of Allen and Feldman, in r²SCAN+rVV10 without spin, by our plane-wave PAW DFT code. That relaxed each cell's atoms again at its volume, to 0.003 eV/Å, and found its force constants by perturbation theory, at 500 eV and Γ. They were interpolated to 4×4×4 wavevectors, with the long-ranged forces of the Born charges. A mode's diffusivity sums its couplings to the others by the heat flux, and we gave that sum's delta function a Gaussian's standard deviation of 1 to 1.1 meV, which is four spacings of the lower half of the modes. The modes have Bose–Einstein statistics, and the structure is frozen at every temperature. Anharmonicity, the long free paths of sound waves, any electrons' heat and a film's interfaces are left out.", "known_error": "It usually reads low, and it failed its check on films. For about 55 bulk oxide glasses at room temperature, it gave a median 0.8 of the measured value, and 0.65 to 1.1 for eight in ten. About a quarter of those were measured as diffusivities, which we multiplied by our own heat capacities. For 19 oxide and nitride films the median was 0.8 too, but that range was 0.5 to 1.6, and it predicted the changes between one laboratory's films no better than assuming none. In–Zn and In–Ga–Zn oxides read 0.45 to 0.75, and no oxide of Hf or Zr could be checked. Other temperatures are nearly unchecked, and the cold values can be much lower still, as Si₃N₄'s was at 100 K.", "numerical_tests": "In tests on three to fourteen oxide cells each, other k-points, a higher cutoff or HSE06 moved the value at 300 K by under 2%. Twice the atoms moved Al₂O₃'s by 2%, and SiO₂'s by −1 ± 8%. VASP's force constants, with our own sum, agreed within 3% in two cells.", "at_300_k_w_per_m_k": 0.84, "its_standard_error_over_the_cells": 0.01, "by_cell_at_300_k_w_per_m_k": {"1": 0.87, "2": 0.85, "3": 0.804, "4": 0.865, "5": 0.832, "6": 0.818}, "thermal_diffusivity_at_300_k_mm2_per_s": 0.341, "by_temperature_w_per_m_k": {"100 K": 0.424, "150 K": 0.582, "200 K": 0.698, "250 K": 0.781, "300 K": 0.84, "400 K": 0.912, "500 K": 0.952, "600 K": 0.976}}, "minimum_thermal_conductivity": {"method": "Cahill and Pohl's formula, for comparison, with the speeds of sound from Voigt's averages of VASP's r²SCAN+rVV10 elastic constants. For those a learned potential proposed how the ions follow a strain.", "known_error": "For about 75 oxides and nitrides, the value at 300 K was a median 1.0 times the measured one, and 0.7 to 1.6 for eight in ten. Such cells' Young's moduli average about a fifth under the measured ones, so the speeds are probably a tenth low.", "longitudinal_and_transverse_speeds_km_per_s": [4.84, 2.52], "at_300_k_w_per_m_k": 0.9, "at_high_temperature_w_per_m_k": 1.0}, "thermodynamics": {"method": "Our harmonic sums over the same r²SCAN+rVV10 modes of our DFT code, at constant volume.", "known_error": "They weren't checked against measurements. They leave out anharmonicity, expansion, the glass transition and the configurational entropy.", "heat_capacity_j_per_g_k": {"100 K": 0.128, "150 K": 0.19, "200 K": 0.238, "250 K": 0.274, "300 K": 0.299, "400 K": 0.331, "500 K": 0.35, "600 K": 0.36}, "vibrational_entropy_at_300_k_j_per_k_and_mole_of_atoms": 20.8, "zero_point_energy_mev_per_atom": 65.2}, "vibrations": {"method": "Our sums over the same harmonic r²SCAN+rVV10 modes and Allen–Feldman diffusivities of our DFT code, with the cells pooled. A participation ratio is 1 where all atoms share a mode's energy equally.", "known_error": "They weren't checked against measurements. In four cells of various glasses, VASP's wavenumbers agreed within about 5 cm⁻¹ (root mean square). So small a cell describes the lowest band poorly, and overstates a localised mode's participation ratio.", "columns": ["per cent of the modes", "their mean diffusivity in mm²/s", "per cent of the conductivity at 300 K", "their mean participation ratio at Γ", "per cent of the infrared intensity at Γ, by the Born charges of every cell"], "by_wavenumber_per_cm": {"0 to 50": [1.7, 0.838, 5.5, 0.2, 0.1], "50 to 100": [8.4, 0.483, 15.3, 0.24, 0.7], "100 to 150": [10.6, 0.405, 15.9, 0.28, 1.8], "150 to 200": [9.5, 0.352, 12.0, 0.33, 3.2], "200 to 250": [8.6, 0.279, 8.3, 0.35, 6.9], "250 to 300": [7.3, 0.265, 6.4, 0.35, 11.6], "300 to 350": [6.9, 0.292, 6.3, 0.35, 16.7], "350 to 400": [6.9, 0.316, 6.4, 0.33, 17.0], "400 to 450": [7.3, 0.303, 6.0, 0.33, 12.3], "450 to 500": [6.8, 0.298, 5.1, 0.3, 7.4], "500 to 550": [6.5, 0.28, 4.2, 0.29, 8.6], "550 to 600": [5.6, 0.274, 3.2, 0.28, 5.0], "600 to 650": [4.2, 0.29, 2.3, 0.28, 3.4], "650 to 700": [3.1, 0.267, 1.4, 0.25, 2.0], "700 to 750": [3.1, 0.224, 1.1, 0.2, 1.5], "750 to 800": [2.5, 0.119, 0.4, 0.12, 1.0], "800 to 850": [0.8, 0.035, 0.0, 0.04, 0.8], "850 to 900": [0.1, 0.029, 0.0, null, 0.0]}}, "dielectric_response": {"method": "Perturbation theory in r²SCAN+rVV10 by our DFT code, on a shifted 2×2×2 mesh, with the ions' part from the harmonic modes at Γ. One soft mode can dominate that part in a cell, so these are medians over every cell.", "known_error": "These weren't themselves checked against measurements. In 356 oxide cells both constants were a median 2% above those of a method in VASP, whose static constant erred by about 25% against measured oxides. That one was 1.6 to 1.8 times too high for five of nine films with much La or Zr, and only 0.4 to 0.6 of the four highest measured constants, those of Nb₂O₅, SrTa₂O₆, LaLuO₃ and a bismuth borate.", "electronic_dielectric_constant": 4.2, "static_dielectric_constant": 18.3, "mean_born_charges_e": {"Hf": 4.85, "O": -2.46, "Y": 3.9}}, "notes_on_the_results": {"remarks": ["1 of the 6 melts showed Bragg peaks at first, and ended amorphous only when cooled again, faster."]}, "run_times": ["r²SCAN+rVV10 relaxation, perturbation theory with a field and Allen–Feldman sums in our DFT code, 6 runs (98 to 103 atoms): 628 to 1,088 s each on 16 vCPUs (AMD EPYC)."]}